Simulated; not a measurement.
{"formula": "Sr3LaAl3TaO12", "space_group": "Amm2", "property": "plasma frequency and Fermi velocity", "method": {"name": "r²SCAN", "program": "The DFT code and BoltzTraP2 26.3.1", "known_error": "In our tests on 28 metals, its plasma frequencies missed the measured ones by 13% in the median and were mostly too high, most of all in the magnets Fe and FeSn, at 1.7 and 2.6 times the measured."}, "notes": ["BoltzTraP2 interpolated the bands from 155 irreducible k-points. The sums over the Fermi surface are at 300 K, without spin–orbit coupling. The plasma frequency is Drude's, unscreened. All electrons are taken to have one mean free path λ, which isn't calculated. Correlations that make electrons heavier are left out.", "These are the figures of the magnetic order that is given, and can change much with that order.", "The remaining notes are on the crystal's structure and ground state.", "Without a U, r²SCAN can turn an insulating oxide or halide with moments into a metal.", "r²SCAN can give a metal moments that are too large, or that the real one lacks, and can choose the wrong order."], "caution": "The crystal's structure or ground state is in some doubt; see the notes after the results.", "structure": {"cell": {"a": 3.886, "b": 10.851, "c": 10.89}, "sites": [["Sr", "2a", 0, 0, 0], ["Sr", "4d", 0, 0.2394, 0.2357], ["La", "2a", 0, 0, 0.4726], ["Al", "2b", 0.5, 0, 0.234], ["Al", "4e", 0.5, 0.2496, 0.9874], ["Ta", "2b", 0.5, 0, 0.7397], ["O", "2a", 0, 0, 0.2405], ["O", "2a", 0, 0, 0.7337], ["O", "4d", 0, 0.2445, 0.4859], ["O", "4e", 0.5, 0.1212, 0.3645], ["O", "4e", 0.5, 0.1243, 0.6076], ["O", "4e", 0.5, 0.1258, 0.1119], ["O", "4e", 0.5, 0.1282, 0.8633]], "relaxed_in": "r²SCAN", "starting_structure": "a calculated one from the Materials Project"}, "values": {"plasma_frequency_eV": 1.29, "rms_fermi_velocity_1e5_m_per_s": 1.7, "resistivity_times_mean_free_path_1e-16_ohm_m2": 54.1, "lowest_plasma_frequency_eV": 1.24, "highest_plasma_frequency_eV": 1.36, "resistivity_times_mean_free_path_along_best_axis_1e-16_ohm_m2": 49.8, "resistivity_times_mean_free_path_along_worst_axis_1e-16_ohm_m2": 58.1, "spin_polarisation_of_current_percent": -96}, "ground_state": {"method": "r²SCAN", "program": "dft", "energy_above_hull_meV_per_atom": 55, "magnetic_order": "ferromagnetic", "kind_of_order_is_decided_in_this_method": false}, "notes_on_the_results": {"notes": ["The plasma frequency is 1.36 eV along a, 1.26 along c and 1.24 along b, with a root mean square of 1.29.", "The resistivity times λ is 49.8 × 10⁻¹⁶ Ω m² along a, 55.2 along c and 58.1 along b, with a harmonic mean of 54.1.", "The mean plasma frequency is 0.18 eV for the majority spin and 1.28 eV for the minority spin, which add in squares. In these sums the two spins have 0.02 and 0.24 states per eV and atom, with root-mean-square velocities of 0.89 and 1.74 × 10⁵ m/s. With one relaxation time, the current's spin polarisation is 96%, in favour of the minority spin.", "The remaining notes are on the crystal's structure and ground state.", "Another structure of this formula, one from the Materials Project in space group Cmmm, lies 14 meV per atom below the crystal.", "The magnetic order is undecided, since the lowest states are too close to rank with confidence.", "The ground state's Fermi level lies about 0.4 eV below a gap of about 3.2 eV, with 1 hole between them for every 20 atoms. A functional without exact exchange, or a high symmetry, can spread out a carrier that the real crystal traps."]}, "run_times": {"this_property": ["r²SCAN single point with band energies, 3 runs (20 atoms, 400 k-points, spin-polarised): from 37 s (bands at 60 k-points) to 76 s (bands at 320 k-points) on 16 vCPUs (AMD EPYC), summing to 2.9 min.", "BoltzTraP2, band interpolation and Boltzmann transport, 2 runs (20 atoms, 11 bands): 5 s (60 irreducible k-points) and 5 s (155 irreducible k-points) on 4 vCPUs (AMD EPYC).", "Together these used 47 vCPU-minutes."]}}